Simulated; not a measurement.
{"formula": "Mo2Fe3Ni", "space_group": "P6_3/mmc", "property": "relaxed structure and formation energy", "method": {"name": "r²SCAN", "program": "dft", "known_error": "On magnetic metals in our tests, it missed measured formation enthalpies by 0.08 eV per atom and volumes by 2% on average. Its competing phases and elements may have used any of our builds. Put on one zero, their energies agreed within 0.13 meV per atom in nine of ten, but about one magnetic run in fifty ended in another state."}, "notes": ["A learned potential took the relaxation's first steps, and DFT finished it. No distortion of lower symmetry was looked for, except any that an order of spins or orbitals brings, so the crystal may be unstable against one.", "The hull is built from a list of measured and predicted phases of these elements, in the same method. Most of those were relaxed by a learned potential and then loosely by DFT, which in a few left the potential's cell as it was.", "In our tests the cohesive energies of 22 transition metals missed by 0.4 eV per atom on average, and a compound carries its elements' errors in proportion.", "The states at the Fermi level are averaged over about 0.1 eV.", "The formation energy is relative to bcc Mo, ferromagnetic bcc Fe and ferromagnetic fcc Ni.", "Our list of phases has no other structure of this formula, so none was compared.", "r²SCAN puts the magnetic metals Cr, Fe and Co too low in energy beside many of their compounds, so one that has been made can seem unstable, most of all where that element is among its competing phases. In our tests, the formation energies of CoSb, Co₂P, Zr₂Co, HfCo₂, FeGe, FeSi and Cr₃Si lay about 0.1 to 0.2 eV per atom above measured ones, but those of Pt's alloys with Cr or Fe (CrPt₃, FePt, FePt₃ and Fe₃Pt) lay about as far below.", "r²SCAN can give a metal moments that are too large, or that the real one lacks, and can choose the wrong order."], "values": {"formation_energy_eV_per_atom": 0.106, "energy_above_hull_meV_per_atom": 150, "cohesive_energy_eV_per_atom": 4.88, "band_gap_eV": 0.0, "states_at_fermi_level_per_eV_per_atom": 1.06, "unenhanced_sommerfeld_coefficient_mJ_per_K2_per_mol_of_atoms": 2.49, "density_g_per_cm3": 9.22, "volume_Å3_per_atom": 12.55, "magnetic_order": "antiferromagnetic", "kind_of_order_is_decided_in_this_method": true, "net_moment_μB_per_formula_unit": 0.0, "dimensions_of_bonding": 3, "is_polar": false, "nearest_neighbours_Å": {"Fe–Fe": 2.31, "Fe–Ni": 2.41, "Mo–Ni": 2.75}, "neighbours": {"Mo": "3 Ni at 2.75 Å, 9 Fe (3 at 2.78 and 6 at 2.79 Å) and 4 Mo (3 at 2.87 and 1 at 3.01 Å)", "Fe": "4 Fe (2 at 2.31 and 2 at 2.39 Å), 2 Ni at 2.41 Å and 6 Mo (2 at 2.78 and 4 at 2.79 Å) [icosahedron]", "Ni": "6 Fe at 2.41 Å and 6 Mo at 2.75 Å [icosahedron]"}, "shortest_distances_of_other_pairs_Å": {"Ni–Ni": 3.95}, "lowest_mixture_of_other_formulas": [{"formula": "Fe8Ni", "space_group": "I4/mmm", "share_of_atoms": 0.429, "formation_energy_eV_per_atom": -0.044, "structure_is_from": "Alexandria"}, {"formula": "Mo", "share_of_atoms": 0.333}, {"formula": "FeNi", "space_group": "P4/mmm", "share_of_atoms": 0.238, "formation_energy_eV_per_atom": -0.105, "structure_is_from": "the Materials Project"}], "energy_above_that_mixture_meV_per_atom": 150}, "structure": {"cell": {"a": 4.693, "c": 7.893}, "sites": [["Mo", "4f", "1/3", "2/3", 0.0591], ["Fe", "6h", 0.8306, 0.6612, 0.25], ["Ni", "2a", 0, 0, 0]], "relaxed_in": "r²SCAN", "before_relaxation": {"source": "a calculated one from the Alexandria database", "space_group": "P6_3/mmc", "cell": {"a": 4.678, "c": 7.827}, "sites": [["Mo", "4f", "1/3", "2/3", 0.0644], ["Fe", "6h", 0.8298, 0.6596, 0.25], ["Ni", "2a", 0, 0, 0]]}}, "run_times": {"relaxation_and_ground_state": ["The learned potential PET-OMat, first guess at the structure, which DFT may not use (12 atoms): 9 s on 4 vCPUs (Intel Xeon).", "r²SCAN single point, 7 runs (12 atoms): from 9 s (75 k-points, spin-polarised) to 23 s (405 k-points, spin-polarised, light settings) on 4 vCPUs (AMD EPYC), summing to 1.9 min.", "r²SCAN single point, 13 runs (spin-polarised): from 12 s (12 atoms, 405 k-points, light settings) to 41 s (24 atoms, 250 k-points, light settings) on 16 vCPUs (AMD EPYC), summing to 4.8 min.", "r²SCAN relaxation, 4 runs (12 atoms, spin-polarised): from 15 s (320 k-points, 6 steps) to 46 s (847 k-points, 5 steps) on 16 vCPUs, summing to 1.7 min.", "r²SCAN single point with band energies (12 atoms, 847 k-points, bands at 138 k-points, spin-polarised): 33 s on 16 vCPUs (AMD EPYC).", "Together these used 2.0 vCPU-hours."]}}